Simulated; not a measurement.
{"formula": "HfNi5P4", "space_group": "Immm", "property": "orbital make-up of the electronic states", "method": {"name": "r²SCAN, with Löwdin's projections of the states", "program": "our DFT code", "known_error": "In our tests on 61 crystals, our DFT code and VASP agreed within 0.05 eV on a centre and 1 point on a share nine times in ten, but another choice of orbitals often changes a share by 10 to 60% of itself, and typically moves a centre by 0.1 eV, or by 0.3 for an early metal's d and 0.7 for a metal's p."}, "notes": ["Our DFT code projects the states on free atoms' orbitals, made orthogonal by Löwdin's method, and our own script averages over energy, so counts and shares are approximate.", "A shell's centre is the mean energy of the middle 80% of its filled states, over all its element's atoms, and its marks are the means around their 10% and 90% points. Its count includes its share of the bonds, so a formally empty shell has one too.", "Energies are from the Fermi level, and states are counted down to −12 eV, or −17 for Hf 5d and P 3p. A shell may have gaps between its marks, so its centre is a mean and needn't be a level. Weight in a distant band can pull a mark far out, and the centre too.", "Densities of states are of both spins, and are converged to about 5%, except beside narrow peaks and in dips. Those at the Fermi level are averaged over about 0.1 eV, so beside a steep edge they take in its tail.", "The rest of the states lies in shells that aren't named, such as most elements' outer s, or in no orbital, as between the atoms. Most metals' empty p shells aren't projected on, so their neighbours' counts and shares take in part of that weight.", "These states are calculated without spin–orbit coupling, which would split Hf 5d."], "values": {"filled_shells": {"Hf 5d": {"electrons_per_atom": 3.3, "centre_eV": -3.6, "lower_mark_eV": null, "upper_mark_eV": -0.7}, "Ni 3d": {"electrons_per_atom": 8.8, "centre_eV": -2.42, "lower_mark_eV": -4.7, "upper_mark_eV": -0.9}, "P 3p": {"electrons_per_atom": 3.8, "centre_eV": -4.87, "lower_mark_eV": -7.0, "upper_mark_eV": -1.4}}, "states_at_the_fermi_level_per_eV_per_atom": 0.49, "mean_states_per_eV_per_atom_in_ranges_from_the_fermi_level": {"−1.5 to 0 eV": 0.79, "−0.3 to 0 eV": 0.56, "0 to 0.3 eV": 0.52, "0 to 1.5 eV": 0.37}, "shares_at_the_fermi_level_percent": {"Ni 3d": 56, "P 3p": 26, "Hf 5d": 9, "the rest": 9}, "states_at_the_fermi_level_per_eV_per_atom_of_its_element": {"Hf 5d": 0.46, "Ni 3d": 0.55, "P 3p": 0.32}}, "structure": {"cell": {"a": 3.592, "b": 6.38, "c": 11.706}, "sites": [["Hf", "2a", 0, 0, 0], ["Ni", "2d", 0.5, 0, 0.5], ["Ni", "8l", 0, 0.3069, 0.3209], ["P", "4h", 0, 0.1953, 0.5], ["P", "4i", 0, 0, 0.234]], "relaxed_in": "r²SCAN", "starting_structure": "a calculated one from the Alexandria database"}, "ground_state": {"method": "r²SCAN", "program": "our DFT code", "energy_above_hull_meV_per_atom": 75, "magnetic_order": "none"}, "notes_on_the_results": {"notes": ["Part of Hf 5d lies far down, among the s bands, which pull its lower mark down to −9.4 eV, so that isn't given as a value.", "Within 1.5 eV of the Fermi level the density of states, per eV and atom and averaged over about 0.1 eV, is highest (1.25) at the lower end of that range. Within 1.5 eV of the Fermi level it is lowest (0.30) at +1.10 eV."]}, "run_times": {"this_property": ["Our DFT code, r²SCAN single point with density of states (10 atoms, 10×10×10 k-mesh, 19×19×19 k-mesh for the density of states): 70 s on 16 vCPUs (Intel Xeon)."]}}